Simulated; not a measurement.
{"formula": "Ca2MnSnCl8", "space_group": "P2/m", "property": "altermagnetism and spin splitting", "method": {"name": "r²SCAN+U+rVV10 (U = 1.7 eV on Mn)", "program": "dft", "known_error": "Its classing of a given order agreed with a second analysis for all 137 antiferromagnets in our tests, so it is as sure as the calculated order and structure."}, "notes": ["In the calculated order, spins are opposed in all of the Mn–Mn pairs at 6.10 Å and in none at 6.39 Å. The real crystal's pattern can be another.", "The values leave out spin–orbit coupling.", "The remaining notes are on the crystal's structure and ground state.", "In our tests on five chlorides and bromides, the gap in r²SCAN with a U was up to 1.5 eV too narrow.", "r²SCAN+U+rVV10 can choose the wrong magnetic order, or give one to a crystal that really has none."], "values": {"is_altermagnet": false, "largest_spin_moment_within_a_sphere_μB": 4.51}, "structure": {"cell": {"a": 6.098, "b": 8.199, "c": 6.391, "beta": 90.14}, "sites": [["Ca", "2i", 0, 0.2407, 0], ["Mn", "1g", 0.5, 0, 0.5], ["Sn", "1h", 0.5, 0.5, 0.5], ["Cl", "2m", 0.25, 0, 0.8277], ["Cl", "2n", 0.2351, 0.5, 0.8561], ["Cl", "4o", 0.2656, 0.2259, 0.3453]], "relaxed_in": "r²SCAN+U+rVV10 (U = 1.7 eV on Mn)", "starting_structure": "a calculated one from the Alexandria database"}, "ground_state": {"method": "r²SCAN+U+rVV10", "program": "dft", "energy_above_hull_meV_per_atom": 36, "magnetic_order": "antiferromagnetic"}, "notes_on_the_results": {"notes": ["It isn't an altermagnet, since a translation takes one spin's atoms to the other's, which makes the two spins' bands the same at every k-point. None of the orders that were searched is one."]}}